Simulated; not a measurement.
{"material": "amorphous Ti₀.₆P₀.₄O₂.₂ on GaN", "family": "amorphous insulators on GaN and silicon carbide", "design": {"channel": "GaN", "host": "Ti", "guest": "P", "share": 0.4, "nitrogen": 0}, "what": "one cell of amorphous Ti₀.₆P₀.₄O₂.₂", "formula": "Ti21O77P14", "method": "Quenched from the melt with the learned potential PET-MAD, which also gave the vibrations, and relaxed with its cell in r²SCAN (our DFT code). The gap with vibrations is from one snapshot, so its difference from the gap at rest is noisy. A gap is at Γ. It passes over one filled level for every 20 anions, and up to as many empty ones that are spread over fewer than ten atoms. The optical permittivity is from r²SCAN in VASP.", "check_against_measurements": {"summary": "Barriers for holes were compared with 18 photoemission values from three groups, mostly of simple oxides on GaN. A change of insulator within one group's values was 0.63 eV off, against 1.03 eV for predicting no change, but among the metal oxides alone it was hardly better than predicting no change. Barriers for electrons failed the same check (1.6 eV off, no better than no change), and oxynitrides, the interface's own dipole and the other properties are unchecked.", "properties": {"barrier for holes": {"bar": "missed, with an error in a change of 0.63 eV, where 0.5 was allowed and predicting no change gives 1.03", "least_change_taken_as_resolved": "0.65 eV"}}, "failed": {"barrier for electrons": "an error in a change of 1.63 eV, against a bar of 0.50 and 1.60 for predicting no change"}}, "known_limit": "Against 12 measured cases on GaN and SiC, ten of this method's conduction edges were within about 0.8 eV, as often high as low. MgO's was about 3 eV too low, and that of an oxide of Al and Ti 1.5 eV too high. So a change in the barrier for electrons between insulators was no better than predicting none.", "caveats": ["By our own rule, a cell is partly crystallised if its cations' strongest Bragg peak is over half a perfect crystal's. Glassy ones have 0.15 to 0.4 of it, and some lie between.", "The hybrid's gaps of these glasses can miss those of real films by about 2 eV either way. Silica's is 9.9 eV against a measured 8.9 (Afanas'ev and Stesmans, 2000), and MgO's barriers on GaN are 2.3 eV for holes and 0.1 for electrons, against a measured 1.2 and 2.8 (Supardan and colleagues, 2019)."], "quench_ps": 13.8, "partly_crystallised": false, "density_g_cm3": 2.633, "optical_permittivity_zz": 3.339, "gap_ev": {"r2scan": 3.329, "hse06": 4.585, "dielectric_dependent_pbe0": 5.856, "dielectric_dependent_pbe0_with_vibrations": 5.696}, "cations": {"P": {"anions_around": 4.0, "median_bond_angstrom": 1.537}, "Ti": {"anions_around": 5.238, "median_bond_angstrom": 1.915}}, "largest_force_left_ev_angstrom": 0.06, "structure_from_learned_potential": {"lattice_angstrom": [[11.905, 0.0, 0.0], [0.0, 11.905, 0.0], [0.0, 0.0, 11.905]], "sites_fractional": [["P", 0.1398, 0.1226, 0.3508], ["O", 0.1858, 0.5422, 0.5964], ["O", 0.0356, 0.8853, 0.4776], ["O", 0.7502, 0.1288, 0.3209], ["O", 0.6063, 0.3185, 0.7863], ["P", 0.0863, 0.8044, 0.561], ["P", 0.4625, 0.5144, 0.1926], ["O", 0.7289, 0.7364, 0.2228], ["O", 0.4475, 0.6452, 0.5115], ["O", 0.3381, 0.5671, 0.1894], ["O", 0.6104, 0.9929, 0.7395], ["Ti", 0.5582, 0.1633, 0.7646], ["Ti", 0.534, 0.9634, 0.5949], ["O", 0.0813, 0.3898, 0.5023], ["O", 0.0233, 0.0705, 0.3693], ["O", 0.2778, 0.5885, 0.3955], ["O", 0.2237, 0.0976, 0.4435], ["O", 0.3213, 0.379, 0.9501], ["O", 0.0165, 0.6963, 0.5695], ["P", 0.5602, 0.7085, 0.5184], ["O", 0.9107, 0.6515, 0.2119], ["O", 0.6774, 0.3758, 0.3886], ["P", 0.7021, 0.3135, 0.6983], ["Ti", 0.5732, 0.7614, 0.2345], ["O", 0.5929, 0.2479, 0.2247], ["O", 0.0135, 0.5417, 0.3745], ["O", 0.4967, 0.4665, 0.0859], ["O", 0.1971, 0.158, 0.9279], ["O", 0.5916, 0.7633, 0.4069], ["O", 0.6517, 0.9383, 0.2798], ["Ti", 0.3376, 0.7258, 0.8444], ["Ti", 0.2941, 0.6493, 0.5573], ["O", 0.2714, 0.2554, 0.5929], ["O", 0.4674, 0.0669, 0.2604], ["O", 0.1629, 0.4967, 0.8913], ["Ti", 0.048, 0.616, 0.8868], ["P", 0.6962, 0.9991, 0.8425], ["O", 0.171, 0.708, 0.8349], ["Ti", 0.9622, 0.921, 0.3396], ["O", 0.9874, 0.4172, 0.1722], ["O", 0.8782, 0.2384, 0.157], ["O", 0.0956, 0.8622, 0.6746], ["Ti", 0.0411, 0.3786, 0.3507], ["P", 0.7367, 0.0277, 0.2394], ["O", 0.8767, 0.5072, 0.5551], ["O", 0.8752, 0.7857, 0.3675], ["P", 0.8219, 0.6922, 0.2969], ["Ti", 0.1261, 0.9807, 0.1326], ["Ti", 0.0852, 0.8495, 0.832], ["Ti", 0.5051, 0.9559, 0.3608], ["O", 0.6829, 0.1947, 0.6525], ["Ti", 0.1856, 0.3754, 0.637], ["O", 0.6889, 0.0708, 0.1276], ["O", 0.6473, 0.1116, 0.8899], ["Ti", 0.0223, 0.5434, 0.5224], ["Ti", 0.9495, 0.3594, 0.8287], ["P", 0.0731, 0.1156, 0.9214], ["O", 0.0448, 0.0778, 0.0445], ["Ti", 0.337, 0.2258, 0.9492], ["O", 0.6594, 0.8988, 0.9251], ["O", 0.893, 0.3771, 0.987], ["O", 0.3055, 0.7456, 0.0187], ["O", 0.275, 0.9497, 0.0861], ["O", 0.4254, 0.1902, 0.8385], ["O", 0.4532, 0.4322, 0.2951], ["O", 0.6875, 0.4045, 0.6096], ["O", 0.1869, 0.0773, 0.2385], ["O", 0.2055, 0.7712, 0.5194], ["O", 0.9745, 0.7553, 0.8574], ["O", 0.8981, 0.3268, 0.3635], ["O", 0.777, 0.4072, 0.1704], ["O", 0.4111, 0.9771, 0.4868], ["O", 0.4504, 0.8439, 0.2742], ["O", 0.6496, 0.6194, 0.5499], ["Ti", 0.5278, 0.1096, 0.1325], ["O", 0.264, 0.8867, 0.875], ["O", 0.0588, 0.8878, 0.2347], ["O", 0.5321, 0.6143, 0.2378], ["O", 0.0376, 0.6049, 0.0388], ["O", 0.36, 0.5736, 0.8777], ["O", 0.4173, 0.1937, 0.0714], ["O", 0.7811, 0.5938, 0.3692], ["O", 0.1156, 0.856, 0.0128], ["O", 0.1265, 0.2496, 0.3325], ["O", 0.9979, 0.2112, 0.8866], ["O", 0.4735, 0.8135, 0.8882], ["O", 0.0711, 0.3434, 0.7251], ["O", 0.3396, 0.7078, 0.6936], ["O", 0.5509, 0.8016, 0.6077], ["O", 0.9573, 0.5111, 0.8192], ["P", 0.2399, 0.5724, 0.2772], ["Ti", 0.775, 0.2835, 0.2816], ["O", 0.4963, 0.9812, 0.0283], ["O", 0.1618, 0.6651, 0.2319], ["O", 0.065, 0.0125, 0.8469], ["O", 0.2963, 0.4203, 0.7467], ["P", 0.2471, 0.8556, 0.0012], ["O", 0.4493, 0.2292, 0.4372], ["Ti", 0.5394, 0.3152, 0.3441], ["P", 0.2844, 0.4696, 0.8654], ["Ti", 0.7396, 0.5022, 0.4944], ["P", 0.5416, 0.8705, 0.9813], ["O", 0.6185, 0.9889, 0.4837], ["O", 0.8202, 0.3261, 0.7518], ["O", 0.8154, 0.9908, 0.8184], ["O", 0.5661, 0.7896, 0.0772], ["P", 0.883, 0.3599, 0.1119], ["O", 0.4612, 0.1084, 0.6414], ["O", 0.8526, 0.9732, 0.2334], ["Ti", 0.3584, 0.1489, 0.5253], ["Ti", 0.0379, 0.5742, 0.1821], ["O", 0.1691, 0.4648, 0.256]]}, "structure_after_r2scan": {"lattice_angstrom": [[11.929, -0.307, -0.212], [-0.307, 11.848, -0.068], [-0.212, -0.068, 11.932]], "sites_fractional": [["P", 0.1386, 0.1271, 0.3455], ["O", 0.1933, 0.5425, 0.5951], ["O", 0.0582, 0.8853, 0.4686], ["O", 0.7522, 0.1285, 0.3244], ["O", 0.6117, 0.3222, 0.7876], ["P", 0.1053, 0.8059, 0.5542], ["P", 0.4588, 0.5134, 0.1908], ["O", 0.7304, 0.7368, 0.2256], ["O", 0.4578, 0.6338, 0.5215], ["O", 0.3353, 0.5621, 0.1875], ["O", 0.5944, 0.9945, 0.7485], ["Ti", 0.5534, 0.1658, 0.7702], ["Ti", 0.5257, 0.9646, 0.5948], ["O", 0.0787, 0.3908, 0.5], ["O", 0.0229, 0.0709, 0.3669], ["O", 0.2849, 0.5896, 0.3931], ["O", 0.2266, 0.1001, 0.4352], ["O", 0.3122, 0.3792, 0.9554], ["O", 0.0306, 0.6972, 0.5625], ["P", 0.5706, 0.7042, 0.5238], ["O", 0.9067, 0.6464, 0.212], ["O", 0.6781, 0.3773, 0.3894], ["P", 0.7004, 0.3126, 0.6972], ["Ti", 0.5768, 0.7656, 0.2457], ["O", 0.5965, 0.2471, 0.228], ["O", 0.0146, 0.5417, 0.3725], ["O", 0.489, 0.4636, 0.0854], ["O", 0.1986, 0.1517, 0.9312], ["O", 0.6033, 0.7479, 0.41], ["O", 0.6449, 0.9359, 0.2904], ["Ti", 0.338, 0.7274, 0.8483], ["Ti", 0.3047, 0.6493, 0.5587], ["O", 0.2729, 0.2622, 0.5887], ["O", 0.4609, 0.0665, 0.2553], ["O", 0.1556, 0.493, 0.8963], ["Ti", 0.0464, 0.6158, 0.8865], ["P", 0.6911, 0.0055, 0.8443], ["O", 0.173, 0.7059, 0.8344], ["Ti", 0.9656, 0.9175, 0.3384], ["O", 0.9822, 0.4165, 0.1712], ["O", 0.8698, 0.2332, 0.1544], ["O", 0.1164, 0.8644, 0.669], ["Ti", 0.0378, 0.3786, 0.3465], ["P", 0.7333, 0.0234, 0.2467], ["O", 0.8807, 0.5068, 0.5549], ["O", 0.8827, 0.7797, 0.3713], ["P", 0.8223, 0.6873, 0.2967], ["Ti", 0.1212, 0.9786, 0.1272], ["Ti", 0.0927, 0.8478, 0.824], ["Ti", 0.4946, 0.9633, 0.3621], ["O", 0.6698, 0.1933, 0.6521], ["Ti", 0.184, 0.3761, 0.634], ["O", 0.683, 0.0631, 0.1345], ["O", 0.6516, 0.1201, 0.8918], ["Ti", 0.0263, 0.5427, 0.52], ["Ti", 0.9539, 0.3551, 0.8253], ["P", 0.0729, 0.1105, 0.9163], ["O", 0.0387, 0.0693, 0.0354], ["Ti", 0.3384, 0.2284, 0.9514], ["O", 0.66, 0.9094, 0.9337], ["O", 0.8928, 0.367, 0.9825], ["O", 0.3075, 0.7533, 0.024], ["O", 0.2737, 0.956, 0.0921], ["O", 0.424, 0.1975, 0.8406], ["O", 0.4537, 0.4309, 0.2933], ["O", 0.6875, 0.4036, 0.61], ["O", 0.1787, 0.0858, 0.2313], ["O", 0.2226, 0.7724, 0.5174], ["O", 0.9783, 0.7519, 0.8438], ["O", 0.8943, 0.3287, 0.3601], ["O", 0.7727, 0.3997, 0.1593], ["O", 0.4036, 0.9733, 0.4866], ["O", 0.4497, 0.836, 0.2898], ["O", 0.662, 0.6222, 0.5613], ["Ti", 0.526, 0.11, 0.132], ["O", 0.2705, 0.892, 0.8788], ["O", 0.0513, 0.8862, 0.2269], ["O", 0.5311, 0.6168, 0.2341], ["O", 0.0328, 0.6065, 0.0378], ["O", 0.3541, 0.5767, 0.8875], ["O", 0.4208, 0.1984, 0.0734], ["O", 0.7782, 0.5892, 0.3676], ["O", 0.1185, 0.8542, 0.0058], ["O", 0.1268, 0.2541, 0.3328], ["O", 0.0036, 0.2071, 0.8806], ["O", 0.4777, 0.809, 0.8935], ["O", 0.0682, 0.3437, 0.7192], ["O", 0.3455, 0.7102, 0.6981], ["O", 0.5582, 0.8046, 0.6044], ["O", 0.9552, 0.5079, 0.8156], ["P", 0.2415, 0.5734, 0.2754], ["Ti", 0.768, 0.2822, 0.2752], ["O", 0.4909, 0.985, 0.0224], ["O", 0.1663, 0.6666, 0.2312], ["O", 0.0634, 0.0078, 0.8383], ["O", 0.2883, 0.4222, 0.7535], ["P", 0.2508, 0.861, 0.0035], ["O", 0.4531, 0.2295, 0.4398], ["Ti", 0.5386, 0.3167, 0.3443], ["P", 0.2762, 0.4701, 0.8722], ["Ti", 0.741, 0.5041, 0.4979], ["P", 0.5435, 0.8753, 0.9872], ["O", 0.609, 0.9984, 0.4867], ["O", 0.8222, 0.3193, 0.747], ["O", 0.8066, 0.997, 0.8125], ["O", 0.5674, 0.8034, 0.0883], ["P", 0.8782, 0.3534, 0.1063], ["O", 0.4533, 0.1084, 0.6441], ["O", 0.845, 0.9672, 0.2418], ["Ti", 0.3557, 0.1544, 0.5275], ["Ti", 0.035, 0.5759, 0.1817], ["O", 0.1632, 0.4666, 0.2532]]}, "run_times": ["r²SCAN and HSE06 on the channel's crystal in our DFT code (4 atoms): 11 s on 16 vCPUs (Intel Xeon).", "melt, quench and vibrations of the glass with PET-MAD, 6 runs (112 atoms): 2,794 to 4,199 s each on 4 vCPUs (AMD EPYC).", "r²SCAN relaxation of the glass in our DFT code, 6 runs (112 atoms): 216 to 617 s each on 16 vCPUs (AMD EPYC, Intel Xeon).", "levels of the glass in our DFT code, once with HSE06 and twice with dielectric-dependent PBE0, 6 runs (112 atoms): 343 to 1,052 s each on 16 vCPUs (AMD EPYC, Intel Xeon).", "melt and quench of the insulator on the channel with PET-MAD, 10 runs (289 atoms): 825 to 2,296 s each on 16 vCPUs (AMD EPYC, Intel Xeon).", "r²SCAN relaxation of the stack in our DFT code, 10 runs (379 atoms): 388 to 949 s each on 16 vCPUs (AMD EPYC, Intel Xeon)."]}